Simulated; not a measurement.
{"formula": "Sr4CaPd2", "space_group": "Ima2", "property": "orbital make-up of the electronic states", "method": {"name": "r²SCAN, with Löwdin's projections of the states", "program": "our DFT code", "known_error": "In our tests on 61 crystals, our DFT code and VASP agreed within 0.05 eV on a centre and 1 point on a share nine times in ten, but another choice of orbitals often changes a share by 10 to 60% of itself, and typically moves a centre by 0.1 eV, or by 0.3 for an early metal's d and 0.7 for a metal's p."}, "notes": ["Our DFT code projects the states on free atoms' orbitals, made orthogonal by Löwdin's method, and our own script averages over energy, so counts and shares are approximate.", "A shell's centre is the mean energy of the middle 80% of its filled states, over all its element's atoms, and its marks are the means around their 10% and 90% points. Its count includes its share of the bonds, so a formally empty shell has one too.", "Energies are from the Fermi level, and states are counted down to −12 eV. A shell may have gaps between its marks, so its centre is a mean and needn't be a level. Weight in a distant band can pull a mark far out, and the centre too.", "Densities of states are of both spins, and are converged to about 5%, except beside narrow peaks and in dips. Those at the Fermi level are averaged over about 0.1 eV, so beside a steep edge they take in its tail.", "The rest of the states lies in shells that aren't named, such as most elements' outer s, or in no orbital, as between the atoms. Most metals' empty p shells aren't projected on, so their neighbours' counts and shares take in part of that weight.", "The empty d shells of Sr and Ca are projected on for the shares, and not for the counts.", "The d shells of Sr and Ca are wide enough to take in part of the neighbours' states, so their weight at the Fermi level can be too high."], "values": {"filled_shells": {"Pd 4d": {"electrons_per_atom": 9.7, "centre_eV": -2.83, "lower_mark_eV": -3.1, "upper_mark_eV": -2.6}}, "states_at_the_fermi_level_per_eV_per_atom": 0.54, "mean_states_per_eV_per_atom_in_ranges_from_the_fermi_level": {"−1.5 to 0 eV": 0.52, "−0.3 to 0 eV": 0.55, "0 to 0.3 eV": 0.62, "0 to 1.5 eV": 0.97}, "shares_at_the_fermi_level_percent": {"Sr 4d": 59, "Ca 3d": 10, "Pd 4d": 3, "the rest": 27}, "states_at_the_fermi_level_per_eV_per_atom_of_its_element": {"Sr 4d": 0.56, "Ca 3d": 0.39, "Pd 4d": 0.056}}, "structure": {"cell": {"a": 8.405, "b": 17.934, "c": 7.13}, "sites": [["Sr", "4b", 0.25, 0.0071, 0.0045], ["Sr", "4b", 0.25, 0.1131, 0.5], ["Sr", "8c", 0.0074, 0.6909, 0.5476], ["Ca", "4b", 0.25, 0.597, 0.9938], ["Pd", "4a", 0, 0, 0.3074], ["Pd", "4b", 0.25, 0.2387, 0.7857]], "relaxed_in": "r²SCAN", "starting_structure": "a calculated one from the Alexandria database"}, "ground_state": {"method": "r²SCAN", "program": "our DFT code", "energy_above_hull_meV_per_atom": 86, "magnetic_order": "none"}, "notes_on_the_results": {"notes": ["Within 1.5 eV of the Fermi level the density of states, per eV and atom and averaged over about 0.1 eV, is highest (1.34) at the upper end of that range. Within 1.5 eV of the Fermi level it is lowest (0.35) at −1.20 eV."]}, "run_times": {"this_property": ["Our DFT code, r²SCAN single point with density of states, 2 runs (14 atoms, 6×6×6 k-mesh, 10×10×10 k-mesh for the density of states): 3.0 to 3.1 min each on 16 vCPUs (Intel Xeon).", "Of these, the runs added for the analysis of the shells (methods run: r²SCAN) used 48 vCPU-minutes.", "Of these, the runs added for the analysis of the Fermi level (methods run: r²SCAN) used 50 vCPU-minutes.", "A calculation may also rest on runs that weren't added for it."]}}